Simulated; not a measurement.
{"formula": "SrPd2SiAs", "space_group": "I4mm", "property": "relaxed structure and formation energy", "method": {"name": "r²SCAN", "program": "dft", "known_error": "On compounds other than oxides and halides in our tests, it missed measured formation enthalpies by 0.06 eV per atom and volumes by 1.6% on average. Its competing phases and elements may have used any of our builds. Put on one zero, their energies agreed within 0.13 meV per atom in nine of ten, but about one magnetic run in fifty ended in another state."}, "notes": ["A learned potential took the relaxation's first steps, and DFT finished it. No distortion of lower symmetry was looked for, except any that an order of spins or orbitals brings, so the crystal may be unstable against one.", "The hull is built from a list of measured and predicted phases of these elements, in the same method. Most of those were relaxed by a learned potential and then loosely by DFT, which in a few left the potential's cell as it was.", "In our tests the cohesive energies of 22 transition metals missed by 0.4 eV per atom on average, and a compound carries its elements' errors in proportion.", "The states at the Fermi level are averaged over about 0.1 eV.", "Our list of phases has no other structure of this formula, so none was compared."], "structure": {"cell": {"a": 4.317, "c": 10.198}, "sites": [["Sr", "2a", 0, 0, 0], ["Pd", "4b", 0, 0.5, 0.2457], ["Si", "2a", 0, 0, 0.6326], ["As", "2a", 0, 0, 0.3912]], "relaxed_in": "r²SCAN", "before_relaxation": {"source": "a calculated one from the Open Quantum Materials Database", "space_group": "I4mm", "cell": {"a": 4.346, "c": 10.137}, "sites": [["Sr", "2a", 0, 0, 0], ["Pd", "4b", 0, 0.5, 0.2459], ["Si", "2a", 0, 0, 0.6318], ["As", "2a", 0, 0, 0.3894]]}}, "values": {"formation_energy_eV_per_atom": -0.839, "energy_above_hull_meV_per_atom": 87, "cohesive_energy_eV_per_atom": 4.35, "band_gap_eV": 0.0, "states_at_fermi_level_per_eV_per_atom": 0.42, "unenhanced_sommerfeld_coefficient_mJ_per_K2_per_mol_of_atoms": 0.98, "density_g_per_cm3": 7.05, "volume_Å3_per_atom": 19.01, "magnetic_order": "none", "dimensions_of_bonding": 3, "is_polar": true, "nearest_neighbours_Å": {"Pd–Si": 2.45, "Si–As": 2.46, "Sr–As": 3.25}, "neighbours": {"Sr": "4 As at 3.25 Å, 8 Pd (4 at 3.31 and 4 at 3.37 Å) and 4 Si at 3.34 Å [1 more As at 3.99 Å]", "Pd": "2 Si at 2.45 Å, 2 As at 2.62 Å and 4 Pd at 3.05 Å", "Si": "4 Pd at 2.45 Å, 1 As at 2.46 Å and 4 Sr at 3.34 Å [1 more Sr at 3.75 Å]", "As": "1 Si at 2.46 Å, 4 Pd at 2.62 Å and 4 Sr at 3.25 Å"}, "lowest_mixture_of_other_formulas": [{"formula": "Pd2Si", "space_group": "P-62m", "share_of_atoms": 0.6, "formation_energy_eV_per_atom": -0.683, "structure_is_from": "the Materials Project"}, {"formula": "SrAs", "space_group": "P-62m", "share_of_atoms": 0.4, "formation_energy_eV_per_atom": -1.291, "structure_is_from": "the Materials Project"}], "energy_above_that_mixture_meV_per_atom": 87}, "notes_on_the_results": {"notes": ["Through its 4 As, Sr shares edges with 4 Sr, and corners with 4 Sr (Sr–As–Sr 140°). That count leaves out Pd and Si.", "The formation energy is relative to fcc Sr (ferromagnetic in r²SCAN, unlike the real metal; the moments lower that metal by about 8 meV per Sr atom), fcc Pd (ferromagnetic in r²SCAN, unlike the real metal; the moments lower that metal by about 10 meV per Pd atom), diamond Si and black As (not its usual form).", "No lower state came from starting with parallel spins."]}, "run_times": {"relaxation_and_ground_state": ["The learned potential PET-MAD, first guess at the structure, which DFT may not use (5 atoms): 13 s on 4 vCPUs (AMD EPYC).", "r²SCAN single point, 5 runs (5 atoms): from 5 s (128 k-points, spin-polarised) to 9 s (972 k-points) on 4 vCPUs (AMD EPYC), summing to 34 s.", "r²SCAN relaxation (5 atoms, 400 k-points, 4 steps): 7 s on 4 vCPUs (AMD EPYC).", "r²SCAN single point with band energies (5 atoms, 512 k-points, bands at 199 k-points): 23 s on 4 vCPUs (AMD EPYC).", "Together these used 5.1 vCPU-minutes."]}}